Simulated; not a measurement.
{"formula": "V2MoRh", "space_group": "P4/mmm", "property": "plasma frequency and Fermi velocity", "method": {"name": "r²SCAN", "program": "The DFT code and BoltzTraP2 26.3.1", "known_error": "In our tests on 28 metals, its plasma frequencies missed the measured ones by 13% in the median and were mostly too high, most of all in the magnets Fe and FeSn, at 1.7 and 2.6 times the measured."}, "notes": ["BoltzTraP2 interpolated the bands from 336 irreducible k-points. The sums over the Fermi surface are at 300 K, without spin–orbit coupling. The plasma frequency is Drude's, unscreened. All electrons are taken to have one mean free path λ, which isn't calculated. Correlations that make electrons heavier are left out.", "These are the figures of the magnetic order that is given, and can change much with that order."], "caution": "The crystal's structure or ground state is in some doubt; see the notes after the results.", "values": {"plasma_frequency_eV": 4.69, "rms_fermi_velocity_1e5_m_per_s": 3.42, "resistivity_times_mean_free_path_1e-16_ohm_m2": 9.01, "lowest_plasma_frequency_eV": 4.65, "highest_plasma_frequency_eV": 4.75, "resistivity_times_mean_free_path_along_best_axis_1e-16_ohm_m2": 8.41, "resistivity_times_mean_free_path_along_worst_axis_1e-16_ohm_m2": 9.34, "spin_polarisation_of_current_percent": 14}, "structure": {"cell": {"a": 4.287, "c": 3.03}, "sites": [["V", "2e", 0, 0.5, 0.5], ["Mo", "1a", 0, 0, 0], ["Rh", "1c", 0.5, 0.5, 0]], "relaxed_in": "r²SCAN", "starting_structure": "a calculated one from the Alexandria database"}, "ground_state": {"method": "r²SCAN", "program": "dft", "energy_above_hull_meV_per_atom": 47, "magnetic_order": "ferrimagnetic"}, "notes_on_the_results": {"notes": ["The plasma frequency is 4.65 eV in the ab plane and 4.75 along c, with a root mean square of 4.69.", "The resistivity times λ is 9.34 × 10⁻¹⁶ Ω m² in the ab plane and 8.41 along c, with a harmonic mean of 9.01.", "The mean plasma frequency is 3.53 eV for the majority spin and 3.08 eV for the minority spin, which add in squares. In these sums the two spins have 0.83 and 0.17 states per eV and atom, with root-mean-square velocities of 2.84 and 5.41 × 10⁵ m/s. With one relaxation time, the current's spin polarisation is 14%, in favour of the majority spin.", "The remaining notes are on the crystal's structure and ground state.", "DFT often gives a metal weak moments that the real one lacks, so this one's may not be real."]}, "run_times": {"this_property": ["r²SCAN single point with band energies (4 atoms, 3,630 k-points, bands at 135 k-points, spin-polarised): 59 s on 4 vCPUs (Intel Xeon).", "r²SCAN single point with band energies, 2 runs (4 atoms, 3,630 k-points, spin-polarised): 15 s (bands at 336 k-points) and 26 s (bands at 320 k-points) on 16 vCPUs (Intel Xeon).", "BoltzTraP2, band interpolation and Boltzmann transport, 2 runs (4 atoms, 16 bands): 11 s (135 irreducible k-points) and 11 s (336 irreducible k-points) on 4 vCPUs (AMD EPYC).", "Together these used 16 vCPU-minutes."]}}